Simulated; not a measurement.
{"material": "A free film of polar orthorhombic (Pca2₁) Hf0.5Zr0.5O2 with (001) faces, 6 layers of cations thick, in a 1×2 cell, at its crystal's own lattice, with 2 × (OH⁻ added on the polarisation's positive face and H⁺ added on its negative one) in the cell, doped with 1 × (1 Ce for Hf) in the cell", "series": ["A free film of polar orthorhombic (Pca2₁) Hf0.5Zr0.5O2 with (001) faces, 6 layers of cations thick, in a 1×2 cell, at its crystal's own lattice, with 2 × (OH⁻ added on the polarisation's positive face and H⁺ added on its negative one) in the cell, doped with 1 × (a dopant's neutral group) in the cell. What changes is the dopant.", "A free film of a compound in the phase polar orthorhombic (Pca2₁) with (001) faces, 6 layers of cations thick, in a 1×2 cell, at its crystal's own lattice, with 2 × (OH⁻ added on the polarisation's positive face and H⁺ added on its negative one) in the cell, doped with 1 × (1 Ce for the host's cation) in the cell. What changes is the compound.", "A free film of Hf0.5Zr0.5O2, 6 layers of cations thick, with 4 in each, at its crystal's own lattice, doped with 1 × (1 Ce for Hf) in the cell. What changes is the phase and its face."], "method": "Plane-wave PAW DFT in VASP 6.6.1, with static nuclei and a 600 eV cutoff, on a neutral periodic film of Zr12Hf11CeO50H4 with 14 Å of vacuum and a dipole correction. It was cut from the crystal's r²SCAN+rVV10 structure (indexed on a cell of 5.249, 5.038 and 5.061 Å at 90.0°, 90.0° and 90.0°), with a face of 5.038 × 10.498 Å at 90.0°. Hf and Zr fill alternate planes, which cross the film. Energies are on a 2×1 k-mesh that is shifted off Γ. Levels are on a 2×1 one with Γ, which can miss a band's edge, and so are HSE06's energies, as differences from r²SCAN+rVV10's. One-shot HSE06 is HSE06's energy and levels on r²SCAN+rVV10's orbitals, without self-consistency. There is no vibrational energy, substrate or electrode. The cell has 24 cation sites, 4 in each layer, so the dopants aren't dilute. At each depth the learned potential PET-MAD, with an electrostatic term of ours, searched their sites and surroundings, from the undoped film's r²SCAN+rVV10 structure. The dopants stay in the named layers of cations, or for an anion beside them, and anything that only balances their charge may lie about a layer further. The middle is only 2 layers under a face's, so it isn't the bulk. It is both central layers, which dopants may share, so the sign of the vacuum's step there can depend on which the search took. The faces' water and hydroxyls start as in the undoped film. Their protons may move, and their O may be replaced or taken, but they weren't otherwise searched again. A vacancy is the undoped film's site that ends empty, so one at an adsorbed water's or hydroxyl's place means that this has filled the vacancy in the lattice. A dopant may also take a Zr's place, and that Zr then takes a nearby Hf's in its layer. r²SCAN+rVV10 relaxed the lowest few, with every atom free and steps from PET-MAD, and the other functionals' values are single points on the lowest that keeps the phase, or failing that the lowest. For the solution energy the undoped film takes up 1 cation of fluorite CeO2 and gives off 1 cation of monoclinic HfO2. By our own mark, a doped film keeps its phase if the bonds of the half of its cations that lie furthest from the dopants are, as vectors, within 0.16 Å of the undoped film's on average.", "known_errors": ["r²SCAN+rVV10's segregation energies, against 4 estimated from annealed surfaces (Y in ZrO2 and Al2O3, Ca in MgO and Mg in Al2O3): 143% off on average (our mark is 50%), and 3 are too large in size; 4 of 4 have the right sign. This missed our marks. Their trends across dopants, and the solution energies, are unchecked.", "The crystals' ionisation energies in HSE06, one-shot or self-consistent, against 9 from photoemission on oxides and GaN: 7% off on average (our mark is 10%), and 3 are too large in size; the changes between them are 71% off (mark 50%), and 24 of 27 go the right way. This missed our marks.", "A search with twice the effort, from another seed, found a lower form, by over 0.05 eV a cell, in 3 of 35 of the dopants' depths that keep their phase. The largest gain was 1.05 eV a cell, or 70% of their mean solution energy.", "With hydrogen on the faces, the levels depend on which of several nearly tied arrangements is lowest. In 33 of our first 94 watered films with several forms, those within 0.1 eV of each other differed by over 0.5 eV in the vacuum's step, and by up to 1.9 eV, or 30% of an ionisation energy.", "In PBEsol, Quantum ESPRESSO's energies for each area differ from VASP's by 1.1% on average, in 82 of our bare films.", "On average over the 306 of our bare Hf0.5Zr0.5O2 films that had both, one-shot HSE06 differs from self-consistent HSE06 by 0.2% in the energy for each area, +0.05 eV (+0.6%) in the ionisation energy and +0.13 eV (+2.4%) in the gap.", "A dopant's own empty level may be further off. One-shot gaps are wider than self-consistent ones by 10% in TiO2, 32% in CeO2, and within 5% of them in our other compounds that had both.", "A doped film often has several nearly tied forms, and which is lowest can change the vacuum's step by 1 eV, or as much as its whole size."], "thickness_at_the_crystal's_density_nm": 1.52, "the_polarisation's_positive_face": "bottom", "segregation_energy_eV_per_Ce": {"about": "The film's energy with the dopants there, over that with them in its middle.", "in the top layer": {"r²SCAN+rVV10": -1.006, "r²SCAN": -0.97, "PBEsol": -0.914, "LDA": -0.976, "one-shot HSE06": -0.886, "methods_agree_on_the_sign": "yes"}, "in the bottom layer": {"r²SCAN+rVV10": -0.808, "r²SCAN": -0.812, "PBEsol": -0.684, "LDA": -0.639, "one-shot HSE06": -0.685, "methods_agree_on_the_sign": "yes"}}, "about_the_edges": "Against the vacuum beside each face. The film's own edges are its last filled and first empty levels, wherever in the film they lie.", "the_undoped_film's_own_edges_eV": {"r²SCAN+rVV10": {"top": {"ionisation_energy": 5.89, "electron_affinity": 1.69}, "bottom": {"ionisation_energy": 6.86, "electron_affinity": 2.65}, "gap": 4.21}, "one-shot HSE06": {"top": {"ionisation_energy": 6.64, "electron_affinity": 1.31}, "bottom": {"ionisation_energy": 7.61, "electron_affinity": 2.27}, "gap": 5.33}}, "about_the_sites": "Coordinations are Hoppe's effective ones, with their weighted bond lengths, and charges are Bader's.", "with_the_dopants": {"in the top layer": {"search": "PET-MAD relaxed 374 starts, of which 0 left the phase, and r²SCAN+rVV10 relaxed 5. Of PET-MAD's starts, 6 came from the forms that like dopants or hosts take. The others ended +0.13, +0.17, +0.23 and +0.25 eV from this one.", "r²SCAN+rVV10_change_in_the_bonds_far_from_them_A": 0.01, "that_change_in_each_layer_from_the_top_A": [0.34, 0.2, 0.04, 0.02, 0.01, 0.01], "solution_energy_eV_per_Ce": {"r²SCAN+rVV10": -0.488, "r²SCAN": -0.457, "PBEsol": -0.451, "LDA": -0.542, "one-shot HSE06": -0.459, "methods_agree_on_the_sign": "yes"}, "change_from_the_undoped_film_in_the_top's_vacuum_over_the_bottom's_eV": {"r²SCAN+rVV10": 0.53, "r²SCAN": 0.53, "PBEsol": 0.52, "LDA": 0.52}, "the_film's_own_edges_eV": {"r²SCAN+rVV10": {"top": {"ionisation_energy": 6.33, "electron_affinity": 4.3}, "bottom": {"ionisation_energy": 6.76, "electron_affinity": 4.73}, "gap": 2.03}, "one-shot HSE06": {"top": {"ionisation_energy": 7.06, "electron_affinity": 2.42}, "bottom": {"ionisation_energy": 7.49, "electron_affinity": 2.85}, "gap": 4.64}}, "r²SCAN+rVV10_sites": [{"what": "Ce", "depth_under_the_top_layer_A": -0.3, "coordination": 5.6, "bond_A": 2.267, "bader_charge_e": 2.37}]}, "in the middle": {"search": "PET-MAD relaxed 184 starts, of which 0 left the phase, and r²SCAN+rVV10 relaxed 3. Of PET-MAD's starts, 10 came from the forms that like dopants or hosts take. The others ended +0.02 and +0.02 eV from this one.", "r²SCAN+rVV10_change_in_the_bonds_far_from_them_A": 0.02, "that_change_in_each_layer_from_the_top_A": [0.05, 0.1, 0.11, 0.04, 0.01, 0.01], "solution_energy_eV_per_Ce": {"r²SCAN+rVV10": 0.518, "r²SCAN": 0.513, "PBEsol": 0.463, "LDA": 0.434, "one-shot HSE06": 0.427, "methods_agree_on_the_sign": "yes"}, "change_from_the_undoped_film_in_the_top's_vacuum_over_the_bottom's_eV": {"r²SCAN+rVV10": -0.14, "r²SCAN": -0.14, "PBEsol": -0.13, "LDA": -0.13}, "the_film's_own_edges_eV": {"r²SCAN+rVV10": {"top": {"ionisation_energy": 5.75, "electron_affinity": 3.45}, "bottom": {"ionisation_energy": 6.85, "electron_affinity": 4.55}, "gap": 2.3}, "one-shot HSE06": {"top": {"ionisation_energy": 6.49, "electron_affinity": 1.54}, "bottom": {"ionisation_energy": 7.59, "electron_affinity": 2.64}, "gap": 4.95}}, "r²SCAN+rVV10_sites": [{"what": "Ce", "depth_under_the_top_layer_A": 5.06, "coordination": 6.8, "bond_A": 2.274, "bader_charge_e": 2.39}]}, "in the bottom layer": {"search": "PET-MAD relaxed 352 starts, of which 0 left the phase, and r²SCAN+rVV10 relaxed 2. Of PET-MAD's starts, 4 came from the forms that like dopants or hosts take. The others ended +0.30 eV from this one.", "r²SCAN+rVV10_change_in_the_bonds_far_from_them_A": 0.01, "that_change_in_each_layer_from_the_top_A": [0.0, 0.0, 0.01, 0.03, 0.08, 0.16], "solution_energy_eV_per_Ce": {"r²SCAN+rVV10": -0.291, "r²SCAN": -0.299, "PBEsol": -0.221, "LDA": -0.205, "one-shot HSE06": -0.258, "methods_agree_on_the_sign": "yes"}, "change_from_the_undoped_film_in_the_top's_vacuum_over_the_bottom's_eV": {"r²SCAN+rVV10": -0.05, "r²SCAN": -0.05, "PBEsol": -0.05, "LDA": -0.05}, "the_film's_own_edges_eV": {"r²SCAN+rVV10": {"top": {"ionisation_energy": 5.83, "electron_affinity": 3.89}, "bottom": {"ionisation_energy": 6.85, "electron_affinity": 4.91}, "gap": 1.94}, "one-shot HSE06": {"top": {"ionisation_energy": 6.59, "electron_affinity": 1.99}, "bottom": {"ionisation_energy": 7.6, "electron_affinity": 3.0}, "gap": 4.6}}, "r²SCAN+rVV10_sites": [{"what": "Ce", "depth_under_the_top_layer_A": 12.74, "coordination": 4.6, "bond_A": 2.202, "bader_charge_e": 2.35}]}}, "r²SCAN+rVV10_structure_with_the_dopants_in_the_top_layer": {"cell_A": [[5.038, 0.0, 0.0], [-0.003, 10.498, 0.0], [0.0, 0.0, 30.5]], "fractional_positions": {"H": "0.4948 0.6128 0.7698; 0.7932 0.3330 0.7610; 0.6880 0.4576 0.2430; 0.3007 0.1806 0.2302", "O": "0.9086 0.3825 0.7424; 0.4844 0.8725 0.7423; 0.4558 0.1801 0.7412; 0.4722 0.5984 0.7390; 0.9374 0.6817 0.6821; 0.0809 0.9281 0.6786; 0.9245 0.1793 0.6764; 0.0921 0.4420 0.6708; 0.5573 0.3706 0.6612; 0.4382 0.1251 0.6571; 0.5473 0.8677 0.6564; 0.4767 0.6179 0.6560; 0.0869 0.3138 0.5947; 0.0870 0.8144 0.5942; 0.9345 0.0642 0.5935; 0.9399 0.5674 0.5933; 0.5573 0.3822 0.5756; 0.4676 0.1297 0.5748; 0.5494 0.8831 0.5744; 0.4739 0.6328 0.5734; 0.0886 0.4382 0.5131; 0.9286 0.1853 0.5125; 0.9344 0.6850 0.5112; 0.0822 0.9356 0.5109; 0.5525 0.3689 0.4926; 0.4648 0.1158 0.4919; 0.4711 0.6183 0.4907; 0.5535 0.8693 0.4905; 0.0908 0.3127 0.4337; 0.1030 0.8091 0.4301; 0.9306 0.0608 0.4298; 0.9285 0.5604 0.4294; 0.5447 0.3829 0.4102; 0.4617 0.1271 0.4097; 0.4674 0.6299 0.4067; 0.5621 0.8811 0.4059; 0.8975 0.2005 0.3552; 0.0914 0.9368 0.3520; 0.9327 0.6882 0.3505; 0.0799 0.4427 0.3503; 0.4347 0.1257 0.3284; 0.5356 0.3696 0.3280; 0.5514 0.8763 0.3203; 0.4714 0.6194 0.3195; 0.8727 0.0571 0.2852; 0.0599 0.3065 0.2727; 0.1231 0.8221 0.2678; 0.9330 0.5718 0.2650; 0.5356 0.3995 0.2445; 0.4240 0.1200 0.2428", "Ce": "0.6872 0.0203 0.7097", "Zr": "0.3007 0.7644 0.6969; 0.2471 0.2696 0.6966; 0.7385 0.2309 0.6161; 0.7446 0.7362 0.6150; 0.2748 0.2643 0.5331; 0.2789 0.7675 0.5317; 0.7390 0.2304 0.4503; 0.7515 0.7340 0.4491; 0.2611 0.2659 0.3708; 0.2999 0.7691 0.3658; 0.8077 0.7354 0.2910; 0.7053 0.2339 0.2852", "Hf": "0.7568 0.5125 0.6957; 0.2677 0.9828 0.6173; 0.2812 0.4854 0.6136; 0.7387 0.0159 0.5328; 0.7411 0.5166 0.5327; 0.2736 0.4845 0.4516; 0.2769 0.9817 0.4494; 0.7223 0.5125 0.3680; 0.7379 0.0235 0.3651; 0.2363 0.9952 0.2888; 0.2386 0.4689 0.2876"}}, "run_times": ["a crystal's r²SCAN+rVV10 relaxation in VASP, with steps from PET-MAD, 3 runs (12 atoms): 219 to 473 s each on 16 vCPUs (AMD EPYC).", "a search of the faces with the learned potential PET-MAD, 4 runs (36 to 78 atoms): 232 to 714 s each on 16 vCPUs (AMD EPYC).", "a film's r²SCAN+rVV10 relaxation in VASP, with steps from PET-MAD, 15 runs (78 atoms): 796 to 2,219 s each on 16 vCPUs (AMD EPYC, Intel Xeon).", "a search of the dopants' sites with the learned potential PET-MAD, 10 runs (78 atoms): 129 to 232 s each on 32 vCPUs (AMD EPYC, Intel Xeon).", "a search of the dopants' sites with the learned potential PET-MAD, 7 runs (78 atoms): 42 to 146 s each on 8 vCPUs (AMD EPYC, Intel Xeon).", "a film's single points in VASP, in r²SCAN+rVV10, r²SCAN, PBEsol and the LDA, with Bader's charges by critic2, 4 runs (78 atoms): 1,858 to 4,140 s each on 16 vCPUs (AMD EPYC, Intel Xeon).", "a film's r²SCAN+rVV10 single point in VASP, as a triplet, 4 runs (78 atoms): 2,725 to 4,139 s each on 16 vCPUs (AMD EPYC, Intel Xeon).", "a film's one-shot HSE06 single point in VASP, after one in r²SCAN+rVV10, 4 runs (78 atoms): 653 to 1,021 s each on 32 vCPUs (AMD EPYC).", "a crystal's single points in VASP, in r²SCAN+rVV10, r²SCAN, PBEsol and the LDA, with Bader's charges by critic2 (24 atoms): 470 s on 8 vCPUs (AMD EPYC).", "a crystal's one-shot HSE06 single point in VASP, after one in r²SCAN+rVV10 (24 atoms): 182 s on 16 vCPUs (AMD EPYC).", "a crystal's single points in VASP, in r²SCAN+rVV10, r²SCAN, PBEsol and the LDA, with Bader's charges by critic2, 2 runs (12 atoms): 176 to 230 s each on 16 vCPUs (AMD EPYC).", "a crystal's one-shot HSE06 single point in VASP, after one in r²SCAN+rVV10, 2 runs (12 atoms): 135 to 158 s each on 8 vCPUs (AMD EPYC)."]}